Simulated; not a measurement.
{"formula": "KHgI3·H2O", "space_group": "Pna2_1", "property": "band gap under pressure", "method": {"name": "r²SCAN+rVV10, from cells of slightly less and more volume with the shape and atoms relaxed, at 0 K", "program": "dft", "known_error": "In our tests of r²SCAN on nine mostly stiff crystals without moments, the gap's dE/d ln V was on average 1.0 eV from the measured one and its dE/dP 7 meV per GPa, though a soft crystal's error per GPa can be many times that."}, "notes": ["The slopes leave out spin–orbit coupling, which can change them.", "The remaining notes are on the crystal's structure and ground state.", "The gap in r²SCAN+rVV10 is typically 20 to 30% too narrow, by our tests.", "With spin–orbit coupling a gap in r²SCAN+rVV10 is usually too narrow, so it needn't be nearer the real one than the gap without."], "caution": "The crystal's structure or ground state is in some doubt; see the notes after the results.", "structure": {"cell": {"a": 8.589, "b": 9.114, "c": 11.512}, "sites": [["K", "4a", 0.0432, 0.1683, 0], ["Hg", "4a", 0.2409, 0.693, 0.1508], ["O", "4a", 0.1488, 0.5906, 0.5142], ["H", "4a", 0.1334, 0.5498, 0.5913], ["H", "4a", 0.1179, 0.5118, 0.4625], ["I", "4a", 0.0044, 0.7763, 0.9886], ["I", "4a", 0.2284, 0.4256, 0.8044], ["I", "4a", 0.2389, 0.4031, 0.2121]], "relaxed_in": "r²SCAN+rVV10", "starting_structure": "a calculated one from the Materials Project"}, "values": {"gap_slope_with_pressure_meV_per_GPa": -88.1, "gap_slope_with_log_volume_eV": 1.13, "least_direct_gap_slope_with_log_volume_eV": 1.13, "hydrostatic_bulk_modulus_GPa": 12.9}, "ground_state": {"method": "r²SCAN+rVV10", "program": "dft", "energy_above_hull_meV_per_atom": 0, "band_gap_eV": 2.05, "band_gap_with_spin_orbit_eV": 1.8, "magnetic_order": "none"}, "notes_on_the_results": {"notes": ["With 2% less and more volume (steps of 0.02 in ln V), and the shape and atoms relaxed, the pressure changes by +0.27 and −0.24 GPa, which is a bulk modulus of 12.9 GPa. Each 1% of volume changes a by 0.26%, b by 0.34% and c by 0.40%.", "The r²SCAN+rVV10 gap changes by −24 meV when squeezed and by +21 meV when stretched, so dE/d ln V is 1.13 eV and dE/dP is −88.1 meV per GPa.", "The gap stays direct, so the least direct gap has nearly the same slope.", "The remaining notes are on the crystal's structure and ground state.", "The ground state's band edges weren't searched for again with spin–orbit coupling, so its gap with that may be too wide."]}, "run_times": {"this_property": ["r²SCAN+rVV10 relaxation in a fixed cell, 8 runs (32 atoms, 54 k-points): from 37 s (4 steps) to 4.0 min (6 steps) on 16 vCPUs, summing to 16 min.", "r²SCAN+rVV10 single point with band energies, 3 runs (32 atoms, 18 k-points, bands at 19 k-points): 38 to 41 s each on 16 vCPUs (Intel Xeon), summing to 1.9 min.", "Together these used 4.7 vCPU-hours."]}}